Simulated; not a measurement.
{"formula": "HgSe", "space_group": "P3_221", "property": "lattice thermal conductivity", "of": {"temperature_K": 300}, "method": {"name": "the phonons' Boltzmann equation with three-phonon, four-phonon and isotope scattering, and wave-like tunnelling between branches, on forces from r²SCAN+rVV10", "program": "The DFT code, phono3py 4.13 and FourPhonon 1.3, with our own scripts for the force constants", "known_error": "In our test of r²SCAN+rVV10 near 300 K on 14 crystals of layers or chains, and none of molecules, it was typically a factor of 1.4 from the measured value, and mostly too high."}, "notes": ["The conductivity is a mean over directions, for the perfect lattice as it is at 0 K, whether or not that survives to this temperature.", "The force constants were fitted to the forces in 186 randomly displaced supercells, with Born charges found by perturbation theory with r²SCAN.", "Across weak bonds the value is the least sure: in three layered crystals, other random supercells moved it by 11 to 24%, and the ratio of the best direction to the worst by up to 37%.", "The strongest bonds set the cubic forces' share, which says little of a loosely held atom.", "The carriers' medians are weighted by the heat that each mode carries, and that of the free path needn't be the product of the other two. These medians follow whichever modes still carry the heat, so more scattering can raise them.", "Branches are counted from the lowest at each wavevector.", "The phonons' mesh has 2,023 wavevectors, and a listed mode's share of the heat is that of all its equivalent wavevectors together. The modes nearest Γ also stand for the longer waves that the mesh misses, so their shares, and those of the lowest frequencies, depend on the mesh. The four-phonon rates are sampled at random, so the lifetime and share of a mode that is scattered mostly that way can be far off.", "Tunnelling between branches is in the conductivity, and is left out of the shares of the heat and of the medians.", "The grains' walls are taken to scatter every phonon. The values by axis within one grain have the bulk crystal's tunnelling.", "Wavevectors q are in the reciprocal axes of the conventional cell.", "The values leave out spin–orbit coupling.", "The remaining notes are on the crystal's structure and ground state.", "Without spin–orbit coupling, a narrow gap in r²SCAN+rVV10 of a compound of Sb, Te, Hg or Tl can be too wide as well as too narrow."], "caution": "Some of these results are doubtful; see the notes after them.", "structure": {"cell": {"a": 4.299, "c": 9.793}, "sites": [["Hg", "3a", 0.3041, 0, "2/3"], ["Se", "3b", 0.4857, 0, "1/6"]], "relaxed_in": "r²SCAN+rVV10", "starting_structure": "a calculated one from the Materials Project"}, "values": {"conductivity_W_per_m_K": 0.66, "conductivity_by_axis_W_per_m_K": {"a": 0.59, "b": 0.59, "c": 0.8}, "isotopically_pure_conductivity_W_per_m_K": 0.66, "conductivity_in_100_nm_grains_W_per_m_K": 0.57, "conductivity_by_axis_within_one_100_nm_grain_W_per_m_K": {"a": 0.51, "b": 0.51, "c": 0.68}, "frequency_below_which_heat_is_carried_in_100_nm_grains_cm-1": {"50%": 25, "90%": 92}, "percent_of_heat_by_the_lowest_three_branches_in_100_nm_grains": 62, "lattice_thermal_diffusivity_mm2_per_s": 0.43, "isochoric_heat_capacity_MJ_per_m3_K": 1.54, "heat_carriers": {"median_free_path_nm": 10, "median_speed_km_per_s": 1.1, "median_lifetime_ps": 8.4, "percent_of_heat_capacity_that_carries_half_the_heat": 1.6}, "frequency_below_which_heat_is_carried_cm-1": {"50%": 23, "90%": 85}, "percent_of_heat_by_frequency_cm-1": {"0 to 20": 45, "20 to 40": 27, "40 to 60": 15, "60 to 80": 3, "80 to 100": 4, "100 to 120": 1, "120 to 140": 0, "140 to 160": 1, "160 to 180": 3, "over 180": 2}, "percent_of_heat_by_branch": {"1": 28, "2": 26, "3": 13, "4": 3, "5": 2, "6": 2, "7 to 18": 25}, "modes_that_carry_the_most_heat": [{"branch": 3, "at": "q = (1/17, 0, 0)", "equivalent_wavevectors": 6, "frequency_cm-1": 12, "speed_km_per_s": 2.4, "lifetime_ps": 22, "percent_of_heat": 3.1}, {"branch": 2, "at": "q = (1/17, 0, 1/7)", "equivalent_wavevectors": 6, "frequency_cm-1": 9, "speed_km_per_s": 1.4, "lifetime_ps": 67, "percent_of_heat": 2.9}, {"branch": 2, "at": "q = (1/17, 0, 0)", "equivalent_wavevectors": 6, "frequency_cm-1": 7, "speed_km_per_s": 1.6, "lifetime_ps": 42, "percent_of_heat": 2.8}, {"branch": 1, "at": "q = (1/17, 0, 0)", "equivalent_wavevectors": 6, "frequency_cm-1": 7, "speed_km_per_s": 1.5, "lifetime_ps": 40, "percent_of_heat": 2.4}, {"branch": 1, "at": "q = (0, 1/17, 1/7)", "equivalent_wavevectors": 6, "frequency_cm-1": 8, "speed_km_per_s": 1.4, "lifetime_ps": 46, "percent_of_heat": 2.1}, {"branch": 2, "at": "q = (1/17, 1/17, 1/7)", "equivalent_wavevectors": 12, "frequency_cm-1": 13, "speed_km_per_s": 1.6, "lifetime_ps": 23, "percent_of_heat": 1.9}, {"branch": 1, "at": "q = (1/17, 1/17, 1/7)", "equivalent_wavevectors": 12, "frequency_cm-1": 12, "speed_km_per_s": 1.6, "lifetime_ps": 22, "percent_of_heat": 1.9}, {"branch": 3, "at": "q = (0, 1/17, 1/7)", "equivalent_wavevectors": 6, "frequency_cm-1": 15, "speed_km_per_s": 2.1, "lifetime_ps": 15, "percent_of_heat": 1.4}], "heat_capacity_weighted_anharmonic_linewidth_percent_of_frequency": 4.1, "that_linewidth_without_four_phonon_scattering_percent": 2.7, "cubic_forces_at_classical_thermal_displacements_percent_of_harmonic": 21, "four_phonon_percent_of_heat_carrying_phonons_scattering": 25, "tunnelling_percent_of_conductivity": 15}, "measured": ["Measured on HgSe (F-43m): thermal conductivity 0.01 W/(cm K) (300 K, lattice part).", "Measured on HgSe (F-43m): thermal conductivity 1 W/(m K) (300 K)."], "ground_state": {"method": "r²SCAN+rVV10", "program": "dft", "energy_above_hull_meV_per_atom": 0, "magnetic_order": "none"}, "notes_on_the_results": {"notes": ["The conductivity would be 33% higher without four-phonon scattering, and unchanged in the relaxation-time approximation.", "Our own correction for the longest sound waves, which phono3py's mesh samples poorly, gives 7% of the conductivity.", "Tunnelling isn't calculated again for the mean values without four-phonon scattering, with one isotope of each element and in grains, but is held at 0.10 W/(m K).", "By the fitted force constants, the lowest optical mode at Γ is 30 cm⁻¹, moving the atoms mostly perpendicular to c, with 83% of its kinetic energy on Hg and 17% on Se; and the lowest mode of the waves that double the cell, at A, is 20 cm⁻¹, moving the atoms mostly perpendicular to c, with 79% of its kinetic energy on Hg and 21% on Se. Under 40 cm⁻¹ the fit can be off by tens of cm⁻¹, and can hide a weak instability.", "At 300 K its phonons are strongly damped. Heat then also shifts their frequencies, which is left out, and can change the value by a third or more.", "A separate calculation of its harmonic spectrum, by frozen waves, found no imaginary mode at its own wavevectors."]}, "run_times": {"this_property": ["Drawing of randomly displaced supercells: 1 s on 4 vCPUs (AMD EPYC).", "r²SCAN+rVV10 single point, 94 runs: from 7 s (30 atoms, 8 k-points) to 35 s (30 atoms, 36 k-points) on 16 vCPUs, summing to 22 min.", "r²SCAN+rVV10 single point, 96 runs: from 18 s (18 atoms, 16 k-points) to 39 s (24 atoms, 12 k-points) on 4 vCPUs (AMD EPYC), summing to 45 min.", "r²SCAN DFPT permittivity and Born charges with their ground state (6 atoms, 196 k-points, further k-points of its own for the field's response): 83 s on 4 vCPUs (Intel Xeon 6975P-C).", "phono3py and FourPhonon, phonon Boltzmann transport with three-phonon scattering and randomly sampled four-phonon processes, after a fit of force constants to given forces (6 atoms, 2,023 three-phonon q-points): 4.8 min on 16 vCPUs (AMD EPYC).", "Together these used 10 vCPU-hours."]}}